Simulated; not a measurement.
{"formula": "La6Au2Zn", "space_group": "Immm", "property": "relaxed structure and formation energy", "method": {"name": "r²SCAN", "program": "our DFT code", "known_error": "On alloys and other crystals with few anions or none in our tests, it missed measured formation enthalpies by 0.05 eV per atom and volumes by 1.5% on average. Its competing phases and elements may have used any of our builds. Put on one zero, their energies agreed within 0.13 meV per atom in nine of ten, but about one magnetic run in fifty ended in another state."}, "notes": ["The values with spin–orbit coupling rest on a further run, with no atom moved. All the others leave it out. In our tests on six compounds, our DFT code and VASP differed by 0.01 eV per atom on average in the coupling's effect on the formation energy.", "The hull is built from a list of measured and predicted phases of these elements, in the same method. Most of those were relaxed by a learned potential and then loosely by DFT, which in a few left the potential's cell as it was.", "In our tests the cohesive energies of 22 transition metals missed by 0.4 eV per atom on average, and a compound carries its elements' errors in proportion.", "The states at the Fermi level are averaged over about 0.1 eV.", "A label such as La1 counts that element's sites, in the structure's order.", "The formation energy is relative to double hcp La, fcc Au and hcp Zn.", "Our list of phases has no other structure of this formula, so none was compared."], "structure": {"cell": {"a": 10.151, "b": 10.387, "c": 10.611}, "sites": [["La", "8l", 0, 0.3117, 0.2531], ["La", "8m", 0.2089, 0, 0.1637], ["La", "8n", 0.2726, 0.3341, 0], ["Au", "4g", 0, 0.1604, 0], ["Au", "4i", 0, 0, 0.3635], ["Zn", "2b", 0, 0.5, 0.5], ["Zn", "2d", 0.5, 0, 0.5]], "relaxed_in": "r²SCAN", "before_relaxation": {"source": "a guess, made by putting other elements into a known structure and scaling its cell", "space_group": "Immm", "cell": {"a": 10.112, "b": 10.329, "c": 10.679}, "sites": [["La", "8l", 0, 0.3107, 0.2436], ["La", "8m", 0.1987, 0, 0.1753], ["La", "8n", 0.2749, 0.3205, 0], ["Au", "4g", 0, 0.1514, 0], ["Au", "4i", 0, 0, 0.3805], ["Zn", "2b", 0, 0.5, 0.5], ["Zn", "2d", 0.5, 0, 0.5]]}}, "values": {"formation_energy_eV_per_atom": -0.44, "energy_above_hull_meV_per_atom": 62, "cohesive_energy_eV_per_atom": 3.98, "band_gap_eV": 0.0, "states_at_fermi_level_per_eV_per_atom": 1.23, "unenhanced_sommerfeld_coefficient_mJ_per_K2_per_mol_of_atoms": 2.89, "density_g_per_cm3": 7.67, "volume_Å3_per_atom": 31.08, "magnetic_order": "none", "formation_energy_with_spin_orbit_eV_per_atom": -0.457, "band_gap_with_spin_orbit_eV": 0.0, "states_at_fermi_level_with_spin_orbit_per_eV_per_atom": 1.2, "dimensions_of_bonding": 3, "is_polar": false, "nearest_neighbours_Å": {"Au–Au": 2.9, "La–Au": 3.0, "La–Zn": 3.26}, "neighbours": {"La1": "2 Au at 3.11 and 3.44 Å, 2 Zn at 3.27 and 3.32 Å and 9 La at 3.65 to 3.98 Å", "La2": "3 Au (1 at 3.00 and 2 at 3.21 Å), 1 Zn at 3.43 Å and 9 La at 3.47 to 3.98 Å", "La3": "3 Au (2 at 3.22 and 1 at 3.30 Å), 2 Zn at 3.26 and 4.17 Å and 9 La at 3.45 to 3.97 Å", "Au1": "8 La (2 at 3.11, 4 at 3.21 and 2 at 3.30 Å) and 1 Au at 3.33 Å", "Au2": "1 Au at 2.90 Å and 8 La (2 at 3.00, 4 at 3.22 and 2 at 3.44 Å)", "Zn1": "12 La (4 at 3.27, 4 at 3.43 and 4 at 4.17 Å) [distorted icosahedron]", "Zn2": "8 La (4 at 3.26 and 4 at 3.32 Å)"}, "shortest_distances_of_other_pairs_Å": {"Au–Zn": 3.53}, "lowest_mixture_of_other_formulas": [{"formula": "La2Au", "space_group": "Pnma", "share_of_atoms": 0.667, "formation_energy_eV_per_atom": -0.632, "structure_is_from": "the Materials Project"}, {"formula": "La2Zn", "space_group": "I4/mmm", "share_of_atoms": 0.333, "formation_energy_eV_per_atom": -0.242, "structure_is_by_analogy": true}], "energy_above_that_mixture_meV_per_atom": 62}, "notes_on_the_results": {"notes": ["DFT reaches this structure both by itself and after a learned potential has taken the relaxation's first steps. No distortion of lower symmetry was looked for, except any that an order of spins or orbitals brings, so the crystal may be unstable against one.", "No lower state came from starting with parallel or opposed spins."]}, "run_times": {"relaxation_and_ground_state": ["The learned potential PET-MAD, first guess at the structure, which DFT may not use (18 atoms): 11 s on 4 vCPUs (AMD EPYC).", "Our DFT code, r²SCAN single point, 3 runs (18 atoms): from 75 s (72 k-points, light settings) to 4.0 min (3×3×3 k-mesh, spin-polarised) on 4 vCPUs (Intel Xeon), summing to 6.7 min.", "Our DFT code, r²SCAN single point, 15 runs: from 27 s (18 atoms, 192 k-points) to 2.0 min (18 atoms, 72 k-points, spin-polarised, light settings) on 16 vCPUs, summing to 14 min.", "Our DFT code, r²SCAN relaxation, 2 runs (18 atoms, 6 steps): 10 s (3×3×3 k-mesh) and 20 s (72 k-points) on 16 vCPUs (AMD EPYC).", "Our DFT code, r²SCAN single point with band energies (18 atoms, 96 k-points, bands at 107 k-points): 42 s on 16 vCPUs (AMD EPYC).", "Our DFT code, r²SCAN single point with density of states (18 atoms, 32 k-points, 256-point k-mesh for the density of states): 41 s on 16 vCPUs (Intel Xeon).", "Our DFT code, r²SCAN+SOC single point with density of states (18 atoms, 32 k-points, 256-point k-mesh for the density of states): 2.8 min on 16 vCPUs (Intel Xeon).", "Together these used 5.5 vCPU-hours."]}}